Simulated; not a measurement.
{"series": "Guests in TaB₂, on the Ta site", "what_changes": "the guest", "about": "These values are gathered from the members' own records, and the series may have further members that aren't given here. A pair of members is compared in the methods that have both. The methods disagree on it if two put it in opposite orders, each by more than any stated margin, and it's otherwise too close to tell if one is within that margin. Signs are counted likewise. A percentage is null where the mean size is within the margin. Agreement between methods doesn't show that they're right.", "quantities": [{"quantity": "the solution energy from the guest's element, with the replaced atom going to its own pure element, in eV", "methods_and_checks": ["Calculated in the DFT code at 0 K, at r²SCAN's structures, which began from a learned potential's search. The other methods are single points. These solution energies haven't been checked against measurements."], "members": [{"member": "Li", "note": "Its own record lists a doubt.", "r²SCAN": -0.76, "PBEsol": -0.32, "RPBE": -0.63, "optB86b-vdW": -0.59}, {"member": "Be", "note": "Its own record lists a doubt.", "r²SCAN": 1.84, "PBEsol": 2.05, "RPBE": 1.74, "optB86b-vdW": 1.85}, {"member": "Na", "note": "Its own record lists a doubt.", "r²SCAN": 0.79, "PBEsol": 1.33, "RPBE": 1.15, "optB86b-vdW": 0.96}, {"member": "Mg", "note": "Its own record lists a doubt.", "r²SCAN": 0.28, "PBEsol": 0.63, "RPBE": 0.43, "optB86b-vdW": 0.38}, {"member": "Al", "note": "Its own record lists a doubt.", "r²SCAN": 2.09, "PBEsol": 2.16, "RPBE": 1.99, "optB86b-vdW": 2.05}, {"member": "Si", "note": "Its own record lists a doubt.", "r²SCAN": 4.63, "PBEsol": 4.2, "RPBE": 4.04, "optB86b-vdW": 4.22}, {"member": "K", "note": "Its own record lists a doubt.", "r²SCAN": 4.56, "PBEsol": 4.53, "RPBE": 4.73, "optB86b-vdW": 4.15}, {"member": "Ca", "note": "Its own record lists a doubt.", "r²SCAN": 0.29, "PBEsol": 0.34, "RPBE": 0.49, "optB86b-vdW": 0.05}, {"member": "Ti", "note": "Its own record lists a doubt.", "r²SCAN": -1.68, "PBEsol": -1.59, "RPBE": -1.55, "optB86b-vdW": -1.65}, {"member": "V", "note": "Its own record lists a doubt.", "r²SCAN": -0.32, "PBEsol": -0.14, "RPBE": -0.24, "optB86b-vdW": -0.21}, {"member": "Cr", "note": "Its own record lists a doubt.", "r²SCAN": 0.77, "PBEsol": 1.1, "RPBE": 0.8, "optB86b-vdW": 0.94}, {"member": "Mn", "note": "Its own record lists a doubt.", "r²SCAN": 0.66, "PBEsol": 1.23, "RPBE": 0.83, "optB86b-vdW": 1.01}, {"member": "Fe", "note": "Its own record lists a doubt.", "r²SCAN": 1.53, "PBEsol": 1.2, "RPBE": 1.0, "optB86b-vdW": 1.06}, {"member": "Co", "note": "Its own record lists a doubt.", "r²SCAN": 1.16, "PBEsol": 1.18, "RPBE": 0.89, "optB86b-vdW": 1.02}, {"member": "Ni", "note": "Its own record lists a doubt.", "r²SCAN": 1.11, "PBEsol": 1.36, "RPBE": 1.04, "optB86b-vdW": 1.19}, {"member": "Cu", "note": "Its own record lists a doubt.", "r²SCAN": 2.06, "PBEsol": 2.32, "RPBE": 2.01, "optB86b-vdW": 2.12}, {"member": "Zn", "note": "Its own record lists a doubt.", "r²SCAN": 2.7, "PBEsol": 2.9, "RPBE": 2.63, "optB86b-vdW": 2.71}, {"member": "Ga", "note": "Its own record lists a doubt.", "r²SCAN": 4.2, "PBEsol": 4.11, "RPBE": 3.87, "optB86b-vdW": 3.98}, {"member": "Ge", "note": "Its own record lists a doubt.", "r²SCAN": 5.1, "PBEsol": 4.62, "RPBE": 4.42, "optB86b-vdW": 4.51}, {"member": "Y", "note": "Its own record lists a doubt.", "r²SCAN": -0.18, "PBEsol": -0.22, "RPBE": -0.18, "optB86b-vdW": -0.4}, {"member": "Zr", "note": "Its own record lists a doubt.", "r²SCAN": -1.2, "PBEsol": -1.2, "RPBE": -1.18, "optB86b-vdW": -1.27}, {"member": "Nb", "note": "Its own record lists a doubt.", "r²SCAN": -0.27, "PBEsol": -0.26, "RPBE": -0.3, "optB86b-vdW": -0.28}, {"member": "Mo", "note": "Its own record lists a doubt.", "r²SCAN": 1.19, "PBEsol": 1.19, "RPBE": 1.05, "optB86b-vdW": 1.13}, {"member": "Ru", "note": "Its own record lists a doubt.", "r²SCAN": 1.81, "PBEsol": 2.06, "RPBE": 1.66, "optB86b-vdW": 1.9}, {"member": "Rh", "note": "Its own record lists a doubt.", "r²SCAN": 1.72, "PBEsol": 1.97, "RPBE": 1.59, "optB86b-vdW": 1.81}, {"member": "Pd", "note": "Its own record lists a doubt.", "r²SCAN": 2.36, "PBEsol": 2.5, "RPBE": 2.23, "optB86b-vdW": 2.35}, {"member": "Ag", "note": "Its own record lists a doubt.", "r²SCAN": 4.08, "PBEsol": 4.09, "RPBE": 3.88, "optB86b-vdW": 3.9}, {"member": "Cd", "note": "Its own record lists a doubt.", "r²SCAN": 4.5, "PBEsol": 4.6, "RPBE": 4.43, "optB86b-vdW": 4.4}, {"member": "In", "note": "Its own record lists a doubt.", "r²SCAN": 5.45, "PBEsol": 5.54, "RPBE": 5.4, "optB86b-vdW": 5.41}, {"member": "Sn", "note": "Its own record lists a doubt.", "r²SCAN": 6.99, "PBEsol": 6.76, "RPBE": 6.48, "optB86b-vdW": 6.6}, {"member": "Sb", "note": "Its own record lists a doubt.", "r²SCAN": 7.81, "PBEsol": 7.27, "RPBE": 7.05, "optB86b-vdW": 7.19}, {"member": "La", "note": "Its own record lists a doubt.", "r²SCAN": 3.68, "PBEsol": 3.42, "RPBE": 3.2, "optB86b-vdW": 3.16}, {"member": "Hf", "note": "Its own record lists a doubt.", "r²SCAN": -1.23, "PBEsol": -1.17, "RPBE": -1.09, "optB86b-vdW": -1.21}, {"member": "W", "note": "Its own record lists a doubt.", "r²SCAN": 1.93, "PBEsol": 1.85, "RPBE": 1.76, "optB86b-vdW": 1.82}, {"member": "Re", "note": "Its own record lists a doubt.", "r²SCAN": 2.68, "PBEsol": 2.78, "RPBE": 2.51, "optB86b-vdW": 2.66}, {"member": "Os", "note": "Its own record lists a doubt.", "r²SCAN": 3.3, "PBEsol": 3.43, "RPBE": 3.06, "optB86b-vdW": 3.25}, {"member": "Pt", "note": "Its own record lists a doubt.", "r²SCAN": 3.27, "PBEsol": 3.42, "RPBE": 3.05, "optB86b-vdW": 3.24}, {"member": "Au", "note": "Its own record lists a doubt.", "r²SCAN": 5.23, "PBEsol": 5.17, "RPBE": 4.9, "optB86b-vdW": 5.01}, {"member": "Bi", "note": "Its own record lists a doubt.", "r²SCAN": 8.94, "PBEsol": 8.43, "RPBE": 8.18, "optB86b-vdW": 8.26}], "agreement": {"margin": 0.05, "PBEsol against r²SCAN": {"on_each_member's_sign": {"agree": 39, "disagree": 0}, "on_each_pair's_order": {"agree": 707, "disagree": 13, "too_close_to_tell": 21}, "mean_difference": 0.0454, "mean_absolute_difference_as_percent_of_the_mean_size": 7.6, "mean_absolute_difference_in_changes_between_members_as_percent_of_their_mean_size": 10.4}, "RPBE against r²SCAN": {"on_each_member's_sign": {"agree": 39, "disagree": 0}, "on_each_pair's_order": {"agree": 717, "disagree": 7, "too_close_to_tell": 17}, "mean_difference": -0.147, "mean_absolute_difference_as_percent_of_the_mean_size": 8.5, "mean_absolute_difference_in_changes_between_members_as_percent_of_their_mean_size": 10.7}, "optB86b-vdW against r²SCAN": {"on_each_member's_sign": {"agree": 38, "disagree": 0, "too_close_to_tell": 1}, "on_each_pair's_order": {"agree": 713, "disagree": 11, "too_close_to_tell": 17}, "mean_difference": -0.113, "mean_absolute_difference_as_percent_of_the_mean_size": 7.0, "mean_absolute_difference_in_changes_between_members_as_percent_of_their_mean_size": 9.5}}}, {"quantity": "the migration barrier of the guest and a vacancy as a pair, along the easiest direction, in eV", "methods_and_checks": ["Calculated in the DFT code at 0 K, at r²SCAN's structures, which began from a learned potential's search. The other methods are single points. In compounds, activation energies were on average 51% off the measured ones, and 9 of 10 were too high. That misses our mark for the values."], "members": [{"member": "Li", "note": "Its own record lists a doubt.", "r²SCAN": 6.17, "PBEsol": 6.35, "RPBE": 5.87, "optB86b-vdW": 6.0}, {"member": "Be", "note": "Its own record lists a doubt.", "r²SCAN": 5.4, "PBEsol": 5.47, "RPBE": 5.06, "optB86b-vdW": 5.2}, {"member": "Na", "note": "Its own record lists a doubt.", "r²SCAN": 6.64, "PBEsol": 6.88, "RPBE": 6.39, "optB86b-vdW": 6.54}, {"member": "Mg", "note": "Its own record lists a doubt.", "r²SCAN": 6.44, "PBEsol": 6.71, "RPBE": 6.21, "optB86b-vdW": 6.37}, {"member": "Al", "note": "Its own record lists a doubt.", "r²SCAN": 5.16, "PBEsol": 5.47, "RPBE": 4.9, "optB86b-vdW": 5.04}, {"member": "Si", "note": "A host atom's hop limits the path, and atoms can take wrong sites well under its top. Cycles with two host atoms on wrong sites weren't tried, so the barrier is an upper bound. Its own record lists a doubt.", "r²SCAN": 4.48, "PBEsol": 4.72, "RPBE": 4.28, "optB86b-vdW": 4.44}, {"member": "K", "note": "Its own record lists a doubt.", "r²SCAN": 6.42, "PBEsol": 6.69, "RPBE": 6.18, "optB86b-vdW": 6.34}, {"member": "Ca", "note": "Its own record lists a doubt.", "r²SCAN": 6.41, "PBEsol": 6.69, "RPBE": 6.18, "optB86b-vdW": 6.34}, {"member": "Ti", "note": "Its own record lists a doubt.", "r²SCAN": 6.28, "PBEsol": 6.53, "RPBE": 6.05, "optB86b-vdW": 6.2}, {"member": "V", "note": "Its own record lists a doubt.", "r²SCAN": 5.71, "PBEsol": 5.93, "RPBE": 5.42, "optB86b-vdW": 5.53}, {"member": "Cr", "note": "Its own record lists a doubt.", "r²SCAN": 5.49, "PBEsol": 5.41, "RPBE": 5.04, "optB86b-vdW": 5.09}, {"member": "Mn", "note": "A host atom's hop limits the path, and atoms can take wrong sites well under its top. Cycles with two host atoms on wrong sites weren't tried, so the barrier is an upper bound. Its own record lists a doubt.", "r²SCAN": 5.46, "PBEsol": 5.21, "RPBE": 4.92, "optB86b-vdW": 4.93}, {"member": "Fe", "note": "A host atom's hop limits the path, and atoms can take wrong sites well under its top. Cycles with two host atoms on wrong sites weren't tried, so the barrier is an upper bound. Its own record lists a doubt.", "r²SCAN": 4.92, "PBEsol": 5.08, "RPBE": 4.64, "optB86b-vdW": 4.71}, {"member": "Co", "note": "A host atom's hop limits the path, and atoms can take wrong sites well under its top. Cycles with two host atoms on wrong sites weren't tried, so the barrier is an upper bound. Its own record lists a doubt.", "r²SCAN": 4.66, "PBEsol": 4.8, "RPBE": 4.42, "optB86b-vdW": 4.48}, {"member": "Ni", "note": "Its own record lists a doubt.", "r²SCAN": 4.91, "PBEsol": 5.09, "RPBE": 4.67, "optB86b-vdW": 4.73}, {"member": "Cu", "note": "Its own record lists a doubt.", "r²SCAN": 5.34, "PBEsol": 5.49, "RPBE": 5.07, "optB86b-vdW": 5.17}, {"member": "Zn", "note": "A host atom's hop limits the path, and atoms can take wrong sites well under its top. Cycles with two host atoms on wrong sites weren't tried, so the barrier is an upper bound. Its own record lists a doubt.", "r²SCAN": 5.41, "PBEsol": 5.57, "RPBE": 5.13, "optB86b-vdW": 5.23}, {"member": "Ga", "note": "Its own record lists a doubt.", "r²SCAN": 4.64, "PBEsol": 4.77, "RPBE": 4.35, "optB86b-vdW": 4.47}, {"member": "Ge", "note": "A host atom's hop limits the path, and atoms can take wrong sites well under its top. Cycles with two host atoms on wrong sites weren't tried, so the barrier is an upper bound. Its own record lists a doubt.", "r²SCAN": 4.51, "PBEsol": 4.88, "RPBE": 4.45, "optB86b-vdW": 4.56}, {"member": "Y", "note": "Its own record lists a doubt.", "r²SCAN": 6.22, "PBEsol": 6.51, "RPBE": 6.01, "optB86b-vdW": 6.16}, {"member": "Zr", "note": "Its own record lists a doubt.", "r²SCAN": 6.31, "PBEsol": 6.53, "RPBE": 6.08, "optB86b-vdW": 6.24}, {"member": "Nb", "note": "Its own record lists a doubt.", "r²SCAN": 6.14, "PBEsol": 6.43, "RPBE": 5.93, "optB86b-vdW": 6.09}, {"member": "Mo", "note": "Its own record lists a doubt.", "r²SCAN": 5.61, "PBEsol": 5.91, "RPBE": 5.37, "optB86b-vdW": 5.53}, {"member": "Ru", "note": "A host atom's hop limits the path, and atoms can take wrong sites well under its top. Cycles with two host atoms on wrong sites weren't tried, so the barrier is an upper bound. Its own record lists a doubt.", "r²SCAN": 4.79, "PBEsol": 5.02, "RPBE": 4.59, "optB86b-vdW": 4.66}, {"member": "Rh", "note": "A host atom's hop limits the path, and atoms can take wrong sites well under its top. Cycles with two host atoms on wrong sites weren't tried, so the barrier is an upper bound. Its own record lists a doubt.", "r²SCAN": 4.7, "PBEsol": 4.91, "RPBE": 4.5, "optB86b-vdW": 4.56}, {"member": "Pd", "note": "Its own record lists a doubt.", "r²SCAN": 5.11, "PBEsol": 5.29, "RPBE": 4.86, "optB86b-vdW": 4.95}, {"member": "Ag", "note": "A host atom's hop limits the path, and atoms can take wrong sites well under its top. Cycles with two host atoms on wrong sites weren't tried, so the barrier is an upper bound. Its own record lists a doubt.", "r²SCAN": 5.72, "PBEsol": 5.88, "RPBE": 5.45, "optB86b-vdW": 5.54}, {"member": "Cd", "note": "Its own record lists a doubt.", "r²SCAN": 6.02, "PBEsol": 6.25, "RPBE": 5.79, "optB86b-vdW": 5.91}, {"member": "In", "note": "Its own record lists a doubt.", "r²SCAN": 5.75, "PBEsol": 5.93, "RPBE": 5.47, "optB86b-vdW": 5.55}, {"member": "Sn", "note": "Its own record lists a doubt.", "r²SCAN": 4.99, "PBEsol": 5.3, "RPBE": 4.87, "optB86b-vdW": 4.95}, {"member": "Sb", "note": "Its own record lists a doubt.", "r²SCAN": 5.45, "PBEsol": 5.79, "RPBE": 5.35, "optB86b-vdW": 5.46}, {"member": "La", "note": "Its own record lists a doubt.", "r²SCAN": 5.86, "PBEsol": 6.2, "RPBE": 5.68, "optB86b-vdW": 5.81}, {"member": "Hf", "note": "Its own record lists a doubt.", "r²SCAN": 6.47, "PBEsol": 6.65, "RPBE": 6.18, "optB86b-vdW": 6.36}, {"member": "Ta (the host's own)", "note": "Its own record lists a doubt.", "r²SCAN": 6.13, "PBEsol": 6.43, "RPBE": 5.92, "optB86b-vdW": 6.08}, {"member": "W", "note": "Its own record lists a doubt.", "r²SCAN": 5.69, "PBEsol": 5.99, "RPBE": 5.45, "optB86b-vdW": 5.61}, {"member": "Re", "note": "Its own record lists a doubt.", "r²SCAN": 4.94, "PBEsol": 5.26, "RPBE": 4.73, "optB86b-vdW": 4.89}, {"member": "Os", "note": "Its own record lists a doubt.", "r²SCAN": 4.56, "PBEsol": 4.81, "RPBE": 4.36, "optB86b-vdW": 4.45}, {"member": "Pt", "note": "Its own record lists a doubt.", "r²SCAN": 5.18, "PBEsol": 5.32, "RPBE": 4.9, "optB86b-vdW": 5.0}, {"member": "Au", "note": "Its own record lists a doubt.", "r²SCAN": 5.69, "PBEsol": 5.94, "RPBE": 5.5, "optB86b-vdW": 5.61}, {"member": "Bi", "note": "Its own record lists a doubt.", "r²SCAN": 5.86, "PBEsol": 6.16, "RPBE": 5.66, "optB86b-vdW": 5.8}], "agreement": {"margin": 0.05, "PBEsol against r²SCAN": {"on_each_member's_sign": {"agree": 40, "disagree": 0}, "on_each_pair's_order": {"agree": 710, "disagree": 13, "too_close_to_tell": 57}, "mean_difference": 0.215, "mean_absolute_difference_as_percent_of_the_mean_size": 4.2, "mean_absolute_difference_in_changes_between_members_as_percent_of_their_mean_size": 15.2}, "RPBE against r²SCAN": {"on_each_member's_sign": {"agree": 40, "disagree": 0}, "on_each_pair's_order": {"agree": 720, "disagree": 4, "too_close_to_tell": 56}, "mean_difference": -0.244, "mean_absolute_difference_as_percent_of_the_mean_size": 4.4, "mean_absolute_difference_in_changes_between_members_as_percent_of_their_mean_size": 10.6}, "optB86b-vdW against r²SCAN": {"on_each_member's_sign": {"agree": 40, "disagree": 0}, "on_each_pair's_order": {"agree": 713, "disagree": 11, "too_close_to_tell": 56}, "mean_difference": -0.127, "mean_absolute_difference_as_percent_of_the_mean_size": 2.3, "mean_absolute_difference_in_changes_between_members_as_percent_of_their_mean_size": 13.5}}}, {"quantity": "the activation energy at a fixed concentration of vacancies, in eV", "methods_and_checks": ["Calculated in the DFT code at 0 K, at r²SCAN's structures, which began from a learned potential's search. The other methods are single points. In compounds, activation energies were on average 51% off the measured ones, and 9 of 10 were too high. That misses our mark for the values."], "members": [{"member": "Li", "note": "Its own record lists a doubt.", "r²SCAN": 6.17, "PBEsol": 6.37, "RPBE": 5.88, "optB86b-vdW": 6.01}, {"member": "Be", "note": "Its own record lists a doubt.", "r²SCAN": 4.88, "PBEsol": 5.12, "RPBE": 4.59, "optB86b-vdW": 4.73}, {"member": "Na", "note": "Its own record lists a doubt.", "r²SCAN": 6.63, "PBEsol": 6.89, "RPBE": 6.39, "optB86b-vdW": 6.55}, {"member": "Mg", "note": "Its own record lists a doubt.", "r²SCAN": 6.42, "PBEsol": 6.7, "RPBE": 6.2, "optB86b-vdW": 6.35}, {"member": "Al", "note": "Its own record lists a doubt.", "r²SCAN": 5.14, "PBEsol": 5.46, "RPBE": 4.88, "optB86b-vdW": 5.02}, {"member": "Si", "note": "A host atom's hop limits the path, and atoms can take wrong sites well under its top. Cycles with two host atoms on wrong sites weren't tried, so the barrier is an upper bound. Its own record lists a doubt.", "r²SCAN": 3.66, "PBEsol": 4.17, "RPBE": 3.7, "optB86b-vdW": 3.79}, {"member": "K", "note": "Its own record lists a doubt.", "r²SCAN": 6.42, "PBEsol": 6.71, "RPBE": 6.19, "optB86b-vdW": 6.35}, {"member": "Ca", "note": "Its own record lists a doubt.", "r²SCAN": 6.4, "PBEsol": 6.7, "RPBE": 6.18, "optB86b-vdW": 6.34}, {"member": "Ti", "note": "Its own record lists a doubt.", "r²SCAN": 6.29, "PBEsol": 6.55, "RPBE": 6.07, "optB86b-vdW": 6.22}, {"member": "V", "note": "Its own record lists a doubt.", "r²SCAN": 5.74, "PBEsol": 5.95, "RPBE": 5.44, "optB86b-vdW": 5.56}, {"member": "Cr", "note": "Its own record lists a doubt.", "r²SCAN": 5.5, "PBEsol": 5.43, "RPBE": 5.06, "optB86b-vdW": 5.11}, {"member": "Mn", "note": "A host atom's hop limits the path, and atoms can take wrong sites well under its top. Cycles with two host atoms on wrong sites weren't tried, so the barrier is an upper bound. Its own record lists a doubt.", "r²SCAN": 5.45, "PBEsol": 5.24, "RPBE": 4.93, "optB86b-vdW": 4.95}, {"member": "Fe", "note": "A host atom's hop limits the path, and atoms can take wrong sites well under its top. Cycles with two host atoms on wrong sites weren't tried, so the barrier is an upper bound. Its own record lists a doubt.", "r²SCAN": 4.94, "PBEsol": 5.16, "RPBE": 4.73, "optB86b-vdW": 4.81}, {"member": "Co", "note": "A host atom's hop limits the path, and atoms can take wrong sites well under its top. Cycles with two host atoms on wrong sites weren't tried, so the barrier is an upper bound. Its own record lists a doubt.", "r²SCAN": 4.92, "PBEsol": 5.06, "RPBE": 4.67, "optB86b-vdW": 4.72}, {"member": "Ni", "note": "Its own record lists a doubt.", "r²SCAN": 4.91, "PBEsol": 5.1, "RPBE": 4.68, "optB86b-vdW": 4.74}, {"member": "Cu", "note": "Its own record lists a doubt.", "r²SCAN": 5.18, "PBEsol": 5.39, "RPBE": 4.94, "optB86b-vdW": 5.04}, {"member": "Zn", "note": "A host atom's hop limits the path, and atoms can take wrong sites well under its top. Cycles with two host atoms on wrong sites weren't tried, so the barrier is an upper bound. Its own record lists a doubt.", "r²SCAN": 5.31, "PBEsol": 5.54, "RPBE": 5.1, "optB86b-vdW": 5.18}, {"member": "Ga", "note": "Its own record lists a doubt.", "r²SCAN": 4.18, "PBEsol": 4.58, "RPBE": 4.14, "optB86b-vdW": 4.21}, {"member": "Ge", "note": "A host atom's hop limits the path, and atoms can take wrong sites well under its top. Cycles with two host atoms on wrong sites weren't tried, so the barrier is an upper bound. Its own record lists a doubt.", "r²SCAN": 4.3, "PBEsol": 4.83, "RPBE": 4.41, "optB86b-vdW": 4.5}, {"member": "Y", "note": "Its own record lists a doubt.", "r²SCAN": 6.21, "PBEsol": 6.52, "RPBE": 6.01, "optB86b-vdW": 6.15}, {"member": "Zr", "note": "Its own record lists a doubt.", "r²SCAN": 6.31, "PBEsol": 6.54, "RPBE": 6.08, "optB86b-vdW": 6.25}, {"member": "Nb", "note": "Its own record lists a doubt.", "r²SCAN": 6.15, "PBEsol": 6.44, "RPBE": 5.93, "optB86b-vdW": 6.1}, {"member": "Mo", "note": "Its own record lists a doubt.", "r²SCAN": 5.6, "PBEsol": 5.84, "RPBE": 5.35, "optB86b-vdW": 5.49}, {"member": "Ru", "note": "A host atom's hop limits the path, and atoms can take wrong sites well under its top. Cycles with two host atoms on wrong sites weren't tried, so the barrier is an upper bound. Its own record lists a doubt.", "r²SCAN": 4.81, "PBEsol": 5.04, "RPBE": 4.62, "optB86b-vdW": 4.7}, {"member": "Rh", "note": "A host atom's hop limits the path, and atoms can take wrong sites well under its top. Cycles with two host atoms on wrong sites weren't tried, so the barrier is an upper bound. Its own record lists a doubt.", "r²SCAN": 4.7, "PBEsol": 4.92, "RPBE": 4.51, "optB86b-vdW": 4.57}, {"member": "Pd", "note": "Its own record lists a doubt.", "r²SCAN": 4.99, "PBEsol": 5.21, "RPBE": 4.76, "optB86b-vdW": 4.86}, {"member": "Ag", "note": "A host atom's hop limits the path, and atoms can take wrong sites well under its top. Cycles with two host atoms on wrong sites weren't tried, so the barrier is an upper bound. Its own record lists a doubt.", "r²SCAN": 5.55, "PBEsol": 5.76, "RPBE": 5.33, "optB86b-vdW": 5.44}, {"member": "Cd", "note": "Its own record lists a doubt.", "r²SCAN": 5.97, "PBEsol": 6.21, "RPBE": 5.74, "optB86b-vdW": 5.86}, {"member": "In", "note": "Its own record lists a doubt.", "r²SCAN": 5.56, "PBEsol": 5.76, "RPBE": 5.29, "optB86b-vdW": 5.37}, {"member": "Sn", "note": "Its own record lists a doubt.", "r²SCAN": 4.61, "PBEsol": 4.98, "RPBE": 4.58, "optB86b-vdW": 4.65}, {"member": "Sb", "note": "Its own record lists a doubt.", "r²SCAN": 4.93, "PBEsol": 5.39, "RPBE": 4.96, "optB86b-vdW": 5.04}, {"member": "La", "note": "Its own record lists a doubt.", "r²SCAN": 5.86, "PBEsol": 6.21, "RPBE": 5.68, "optB86b-vdW": 5.82}, {"member": "Hf", "note": "Its own record lists a doubt.", "r²SCAN": 6.47, "PBEsol": 6.65, "RPBE": 6.18, "optB86b-vdW": 6.36}, {"member": "W", "note": "Its own record lists a doubt.", "r²SCAN": 5.57, "PBEsol": 5.83, "RPBE": 5.33, "optB86b-vdW": 5.46}, {"member": "Re", "note": "Its own record lists a doubt.", "r²SCAN": 4.91, "PBEsol": 5.16, "RPBE": 4.7, "optB86b-vdW": 4.82}, {"member": "Os", "note": "Its own record lists a doubt.", "r²SCAN": 4.42, "PBEsol": 4.72, "RPBE": 4.23, "optB86b-vdW": 4.37}, {"member": "Pt", "note": "Its own record lists a doubt.", "r²SCAN": 4.61, "PBEsol": 4.84, "RPBE": 4.39, "optB86b-vdW": 4.49}, {"member": "Au", "note": "Its own record lists a doubt.", "r²SCAN": 4.51, "PBEsol": 4.97, "RPBE": 4.44, "optB86b-vdW": 4.57}, {"member": "Bi", "note": "Its own record lists a doubt.", "r²SCAN": 5.45, "PBEsol": 5.82, "RPBE": 5.33, "optB86b-vdW": 5.46}], "agreement": {"margin": 0.05, "PBEsol against r²SCAN": {"on_each_member's_sign": {"agree": 39, "disagree": 0}, "on_each_pair's_order": {"agree": 678, "disagree": 11, "too_close_to_tell": 52}, "mean_difference": 0.26, "mean_absolute_difference_as_percent_of_the_mean_size": 5.1, "mean_absolute_difference_in_changes_between_members_as_percent_of_their_mean_size": 15.3}, "RPBE against r²SCAN": {"on_each_member's_sign": {"agree": 39, "disagree": 0}, "on_each_pair's_order": {"agree": 684, "disagree": 5, "too_close_to_tell": 52}, "mean_difference": -0.205, "mean_absolute_difference_as_percent_of_the_mean_size": 4.0, "mean_absolute_difference_in_changes_between_members_as_percent_of_their_mean_size": 13.3}, "optB86b-vdW against r²SCAN": {"on_each_member's_sign": {"agree": 39, "disagree": 0}, "on_each_pair's_order": {"agree": 681, "disagree": 10, "too_close_to_tell": 50}, "mean_difference": -0.0928, "mean_absolute_difference_as_percent_of_the_mean_size": 2.3, "mean_absolute_difference_in_changes_between_members_as_percent_of_their_mean_size": 14.3}}}, {"quantity": "the binding energy of the lowest pair of the guest and a vacancy, positive where they attract, in eV", "methods_and_checks": ["Calculated in the DFT code at 0 K, at r²SCAN's structures, which began from a learned potential's search. The other methods are single points. In compounds, activation energies were on average 51% off the measured ones, and 9 of 10 were too high. That misses our mark for the values."], "members": [{"member": "Li", "note": "Its own record lists a doubt.", "r²SCAN": 0.0, "PBEsol": -0.01, "RPBE": -0.01, "optB86b-vdW": -0.01}, {"member": "Be", "note": "Its own record lists a doubt.", "r²SCAN": 0.52, "PBEsol": 0.34, "RPBE": 0.47, "optB86b-vdW": 0.48}, {"member": "Na", "note": "Its own record lists a doubt.", "r²SCAN": 0.0, "PBEsol": -0.01, "RPBE": 0.0, "optB86b-vdW": 0.0}, {"member": "Mg", "note": "Its own record lists a doubt.", "r²SCAN": 0.02, "PBEsol": 0.01, "RPBE": 0.01, "optB86b-vdW": 0.01}, {"member": "Al", "note": "Its own record lists a doubt.", "r²SCAN": 0.02, "PBEsol": 0.02, "RPBE": 0.01, "optB86b-vdW": 0.02}, {"member": "Si", "note": "A host atom's hop limits the path, and atoms can take wrong sites well under its top. Cycles with two host atoms on wrong sites weren't tried, so the barrier is an upper bound. Its own record lists a doubt.", "r²SCAN": 0.81, "PBEsol": 0.56, "RPBE": 0.57, "optB86b-vdW": 0.65}, {"member": "K", "note": "Its own record lists a doubt.", "r²SCAN": 0.0, "PBEsol": -0.02, "RPBE": -0.01, "optB86b-vdW": -0.01}, {"member": "Ca", "note": "Its own record lists a doubt.", "r²SCAN": 0.01, "PBEsol": -0.01, "RPBE": 0.0, "optB86b-vdW": 0.0}, {"member": "Ti", "note": "Its own record lists a doubt.", "r²SCAN": -0.02, "PBEsol": -0.02, "RPBE": -0.02, "optB86b-vdW": -0.02}, {"member": "V", "note": "Its own record lists a doubt.", "r²SCAN": -0.02, "PBEsol": -0.03, "RPBE": -0.03, "optB86b-vdW": -0.03}, {"member": "Cr", "note": "Its own record lists a doubt.", "r²SCAN": -0.01, "PBEsol": -0.02, "RPBE": -0.02, "optB86b-vdW": -0.02}, {"member": "Mn", "note": "A host atom's hop limits the path, and atoms can take wrong sites well under its top. Cycles with two host atoms on wrong sites weren't tried, so the barrier is an upper bound. Its own record lists a doubt.", "r²SCAN": 0.01, "PBEsol": -0.03, "RPBE": -0.01, "optB86b-vdW": -0.02}, {"member": "Fe", "note": "A host atom's hop limits the path, and atoms can take wrong sites well under its top. Cycles with two host atoms on wrong sites weren't tried, so the barrier is an upper bound. Its own record lists a doubt.", "r²SCAN": -0.02, "PBEsol": -0.08, "RPBE": -0.09, "optB86b-vdW": -0.09}, {"member": "Co", "note": "A host atom's hop limits the path, and atoms can take wrong sites well under its top. Cycles with two host atoms on wrong sites weren't tried, so the barrier is an upper bound. Its own record lists a doubt.", "r²SCAN": -0.26, "PBEsol": -0.25, "RPBE": -0.25, "optB86b-vdW": -0.25}, {"member": "Ni", "note": "Its own record lists a doubt.", "r²SCAN": 0.0, "PBEsol": -0.01, "RPBE": -0.01, "optB86b-vdW": -0.01}, {"member": "Cu", "note": "Its own record lists a doubt.", "r²SCAN": 0.17, "PBEsol": 0.1, "RPBE": 0.13, "optB86b-vdW": 0.13}, {"member": "Zn", "note": "A host atom's hop limits the path, and atoms can take wrong sites well under its top. Cycles with two host atoms on wrong sites weren't tried, so the barrier is an upper bound. Its own record lists a doubt.", "r²SCAN": 0.1, "PBEsol": 0.02, "RPBE": 0.04, "optB86b-vdW": 0.04}, {"member": "Ga", "note": "Its own record lists a doubt.", "r²SCAN": 0.46, "PBEsol": 0.19, "RPBE": 0.21, "optB86b-vdW": 0.26}, {"member": "Ge", "note": "A host atom's hop limits the path, and atoms can take wrong sites well under its top. Cycles with two host atoms on wrong sites weren't tried, so the barrier is an upper bound. Its own record lists a doubt.", "r²SCAN": 0.21, "PBEsol": 0.04, "RPBE": 0.04, "optB86b-vdW": 0.06}, {"member": "Y", "note": "Its own record lists a doubt.", "r²SCAN": 0.01, "PBEsol": 0.0, "RPBE": 0.0, "optB86b-vdW": 0.0}, {"member": "Zr", "note": "Its own record lists a doubt.", "r²SCAN": 0.0, "PBEsol": 0.0, "RPBE": 0.0, "optB86b-vdW": 0.0}, {"member": "Nb", "note": "Its own record lists a doubt.", "r²SCAN": -0.01, "PBEsol": -0.01, "RPBE": -0.01, "optB86b-vdW": -0.01}, {"member": "Mo", "note": "Its own record lists a doubt.", "r²SCAN": 0.02, "PBEsol": 0.07, "RPBE": 0.02, "optB86b-vdW": 0.05}, {"member": "Ru", "note": "A host atom's hop limits the path, and atoms can take wrong sites well under its top. Cycles with two host atoms on wrong sites weren't tried, so the barrier is an upper bound. Its own record lists a doubt.", "r²SCAN": -0.02, "PBEsol": -0.02, "RPBE": -0.03, "optB86b-vdW": -0.03}, {"member": "Rh", "note": "A host atom's hop limits the path, and atoms can take wrong sites well under its top. Cycles with two host atoms on wrong sites weren't tried, so the barrier is an upper bound. Its own record lists a doubt.", "r²SCAN": 0.0, "PBEsol": -0.01, "RPBE": -0.01, "optB86b-vdW": -0.02}, {"member": "Pd", "note": "Its own record lists a doubt.", "r²SCAN": 0.12, "PBEsol": 0.08, "RPBE": 0.1, "optB86b-vdW": 0.09}, {"member": "Ag", "note": "A host atom's hop limits the path, and atoms can take wrong sites well under its top. Cycles with two host atoms on wrong sites weren't tried, so the barrier is an upper bound. Its own record lists a doubt.", "r²SCAN": 0.18, "PBEsol": 0.11, "RPBE": 0.12, "optB86b-vdW": 0.1}, {"member": "Cd", "note": "Its own record lists a doubt.", "r²SCAN": 0.05, "PBEsol": 0.04, "RPBE": 0.04, "optB86b-vdW": 0.04}, {"member": "In", "note": "Its own record lists a doubt.", "r²SCAN": 0.19, "PBEsol": 0.18, "RPBE": 0.18, "optB86b-vdW": 0.18}, {"member": "Sn", "note": "Its own record lists a doubt.", "r²SCAN": 0.38, "PBEsol": 0.32, "RPBE": 0.29, "optB86b-vdW": 0.3}, {"member": "Sb", "note": "Its own record lists a doubt.", "r²SCAN": 0.52, "PBEsol": 0.4, "RPBE": 0.39, "optB86b-vdW": 0.42}, {"member": "La", "note": "Its own record lists a doubt.", "r²SCAN": 0.0, "PBEsol": -0.01, "RPBE": -0.01, "optB86b-vdW": -0.01}, {"member": "Hf", "note": "Its own record lists a doubt.", "r²SCAN": 0.01, "PBEsol": 0.0, "RPBE": 0.0, "optB86b-vdW": 0.0}, {"member": "W", "note": "Its own record lists a doubt.", "r²SCAN": 0.12, "PBEsol": 0.17, "RPBE": 0.12, "optB86b-vdW": 0.14}, {"member": "Re", "note": "Its own record lists a doubt.", "r²SCAN": 0.03, "PBEsol": 0.1, "RPBE": 0.03, "optB86b-vdW": 0.08}, {"member": "Os", "note": "Its own record lists a doubt.", "r²SCAN": 0.14, "PBEsol": 0.09, "RPBE": 0.13, "optB86b-vdW": 0.08}, {"member": "Pt", "note": "Its own record lists a doubt.", "r²SCAN": 0.56, "PBEsol": 0.48, "RPBE": 0.51, "optB86b-vdW": 0.51}, {"member": "Au", "note": "Its own record lists a doubt.", "r²SCAN": 1.18, "PBEsol": 0.97, "RPBE": 1.05, "optB86b-vdW": 1.04}, {"member": "Bi", "note": "Its own record lists a doubt.", "r²SCAN": 0.41, "PBEsol": 0.34, "RPBE": 0.33, "optB86b-vdW": 0.34}], "agreement": {"margin": 0.05, "PBEsol against r²SCAN": {"on_each_member's_sign": {"agree": 15, "disagree": 0, "too_close_to_tell": 24}, "on_each_pair's_order": {"agree": 435, "disagree": 5, "too_close_to_tell": 301}, "mean_difference": -0.0462, "mean_absolute_difference_as_percent_of_the_mean_size": 32.7, "mean_absolute_difference_in_changes_between_members_as_percent_of_their_mean_size": 30.1}, "RPBE against r²SCAN": {"on_each_member's_sign": {"agree": 15, "disagree": 0, "too_close_to_tell": 24}, "on_each_pair's_order": {"agree": 451, "disagree": 4, "too_close_to_tell": 286}, "mean_difference": -0.0413, "mean_absolute_difference_as_percent_of_the_mean_size": 24.7, "mean_absolute_difference_in_changes_between_members_as_percent_of_their_mean_size": 22.4}, "optB86b-vdW against r²SCAN": {"on_each_member's_sign": {"agree": 16, "disagree": 0, "too_close_to_tell": 23}, "on_each_pair's_order": {"agree": 456, "disagree": 1, "too_close_to_tell": 284}, "mean_difference": -0.0359, "mean_absolute_difference_as_percent_of_the_mean_size": 24.5, "mean_absolute_difference_in_changes_between_members_as_percent_of_their_mean_size": 21.6}}}]}